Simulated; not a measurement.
{"formula": "NbS2Cl2", "space_group": "C2/m", "property": "lattice thermal conductivity", "of": {"temperature_K": 600}, "method": {"name": "the phonons' Boltzmann equation with three-phonon, four-phonon and isotope scattering, and wave-like tunnelling between branches, on forces from r²SCAN+rVV10", "program": "The DFT code, phono3py 4.13 and FourPhonon 1.3, with our own scripts for the force constants", "known_error": "In our test of r²SCAN+rVV10 near 300 K on 14 crystals of layers or chains, and none of molecules, it was typically a factor of 1.4 from the measured value, and mostly too high."}, "notes": ["The conductivity is a mean over directions, for the perfect lattice as it is at 0 K, whether or not that survives to this temperature.", "The force constants were fitted to the forces in 142 randomly displaced supercells, with Born charges found by perturbation theory with r²SCAN.", "Across weak bonds the value is the least sure: in three layered crystals, other random supercells moved it by 11 to 24%, and the ratio of the best direction to the worst by up to 37%.", "The strongest bonds set the cubic forces' share, which says little of a loosely held atom.", "The carriers' medians are weighted by the heat that each mode carries, and that of the free path needn't be the product of the other two. These medians follow whichever modes still carry the heat, so more scattering can raise them.", "The carriers' speed along a direction is only its part that way, and the figures that name no direction are of the mean.", "Branches are counted from the lowest at each wavevector.", "The phonons' mesh has 990 wavevectors, and a listed mode's share of the heat is that of all its equivalent wavevectors together. The modes nearest Γ also stand for the longer waves that the mesh misses, so their shares, and those of the lowest frequencies, depend on the mesh.", "Tunnelling between branches is in the conductivity, and is left out of the shares of the heat and of the medians.", "An element's sites are numbered in the order in which the structure lists them.", "Wavevectors q are in the reciprocal axes of the conventional cell.", "The remaining notes are on the crystal's structure and ground state.", "The gap in r²SCAN+rVV10 is typically 20 to 30% too narrow, by our tests."], "structure": {"cell": {"a": 6.258, "b": 11.107, "c": 6.666, "beta": 110.84}, "sites": [["Nb", "4g", 0, 0.129, 0], ["S", "4i", 0.1513, 0, 0.326], ["S", "4i", 0.3448, 0, 0.1413], ["Cl", "8j", 0.2235, 0.2075, 0.769]], "relaxed_in": "r²SCAN+rVV10", "starting_structure": "a measured one from the Crystallography Open Database"}, "values": {"conductivity_W_per_m_K": 3.2, "conductivity_by_axis_W_per_m_K": {"a": 3.6, "b": 5.6, "c": 0.96}, "principal_conductivities_W_per_m_K": [0.57, 3.6, 5.6], "isotopically_pure_conductivity_W_per_m_K": 3.2, "conductivity_in_100_nm_grains_W_per_m_K": 2.4, "conductivity_by_axis_within_one_100_nm_grain_W_per_m_K": {"a": 2.7, "b": 4.1, "c": 0.73}, "frequency_below_which_heat_is_carried_in_100_nm_grains_cm-1": {"50%": 60, "90%": 125}, "percent_of_heat_by_the_lowest_three_branches_in_100_nm_grains": 82, "lattice_thermal_diffusivity_mm2_per_s": 1.7, "isochoric_heat_capacity_MJ_per_m3_K": 1.85, "heat_carriers": {"median_free_path_nm": 23, "median_speed_km_per_s": 3.0, "median_lifetime_ps": 7.0, "percent_of_heat_capacity_that_carries_half_the_heat": 1.3}, "heat_carriers_along_the_best_direction": {"median_speed_km_per_s": 2.9, "median_lifetime_ps": 7.0, "percent_of_heat_capacity_that_carries_half_the_heat": 0.74}, "heat_carriers_along_the_worst_direction": {"median_speed_km_per_s": 1.5, "median_lifetime_ps": 14, "percent_of_heat_capacity_that_carries_half_the_heat": 0.17}, "frequency_below_which_heat_is_carried_cm-1": {"50%": 50, "90%": 114}, "percent_of_heat_by_frequency_cm-1": {"0 to 40": 34, "40 to 60": 24, "60 to 80": 20, "80 to 100": 10, "100 to 120": 4, "120 to 140": 3, "140 to 160": 1, "over 160": 4}, "percent_of_heat_by_branch": {"1": 18, "2": 30, "3": 38, "4": 3, "5": 2, "6": 3, "7 to 30": 6}, "modes_that_carry_the_most_heat": [{"branch": 3, "at": "q = (0, 1/5, 1/9)", "equivalent_wavevectors": 4, "frequency_cm-1": 35, "speed_km_per_s": 5.3, "lifetime_ps": 26, "percent_of_heat": 3.1}, {"branch": 3, "at": "q = (0, 1/5, 0)", "equivalent_wavevectors": 2, "frequency_cm-1": 34, "speed_km_per_s": 5.6, "lifetime_ps": 33, "percent_of_heat": 2.8}, {"branch": 2, "at": "q = (1/11, 1/5, 0)", "equivalent_wavevectors": 4, "frequency_cm-1": 23, "speed_km_per_s": 3.1, "lifetime_ps": 44, "percent_of_heat": 1.8}, {"branch": 3, "at": "q = (1/11, 0, 0)", "equivalent_wavevectors": 2, "frequency_cm-1": 24, "speed_km_per_s": 4.8, "lifetime_ps": 36, "percent_of_heat": 1.7}, {"branch": 3, "at": "q = (1/11, 1/5, 0)", "equivalent_wavevectors": 4, "frequency_cm-1": 44, "speed_km_per_s": 5.5, "lifetime_ps": 12, "percent_of_heat": 1.6}, {"branch": 3, "at": "q = (1/11, 1/5, −1/9)", "equivalent_wavevectors": 4, "frequency_cm-1": 45, "speed_km_per_s": 5.5, "lifetime_ps": 12, "percent_of_heat": 1.5}, {"branch": 3, "at": "q = (1/11, 0, −1/9)", "equivalent_wavevectors": 2, "frequency_cm-1": 25, "speed_km_per_s": 4.6, "lifetime_ps": 28, "percent_of_heat": 1.4}, {"branch": 2, "at": "q = (1/11, 1/5, −1/9)", "equivalent_wavevectors": 4, "frequency_cm-1": 24, "speed_km_per_s": 3.0, "lifetime_ps": 33, "percent_of_heat": 1.2}], "heat_capacity_weighted_anharmonic_linewidth_percent_of_frequency": 2.3, "cubic_forces_at_classical_thermal_displacements_percent_of_harmonic": 21, "four_phonon_percent_of_heat_carrying_phonons_scattering": 11, "tunnelling_percent_of_conductivity": 5}, "ground_state": {"method": "r²SCAN+rVV10", "program": "dft", "energy_above_hull_meV_per_atom": 0, "magnetic_order": "none"}, "notes_on_the_results": {"notes": ["The direction of the lowest principal value lies along the normal to a and b.", "The conductivity would be 13% higher without four-phonon scattering, and 5% lower in the relaxation-time approximation.", "Our own correction for the longest sound waves, which phono3py's mesh samples poorly, gives 9% of the conductivity.", "The grains' walls are taken to scatter every phonon. The conductivity in grains includes 0.17 W/(m K) of tunnelling, which was calculated again with the walls' scattering added to the modes' widths. The values by axis within one grain include tunnelling.", "Tunnelling isn't calculated again for the mean values without four-phonon scattering and with one isotope of each element, but is held at 0.17 W/(m K).", "By the fitted force constants, the lowest optical mode at Γ is 95 cm⁻¹, with 56% of its kinetic energy on S (28% on S2 and 28% on S1) and 44% on Cl; and the lowest mode of the waves that double the cell, at q = (0, 0, 1/2), is 25 cm⁻¹, moving the atoms mostly along a, with 41% of its kinetic energy on Nb, 31% on Cl and 27% on S (14% on S2 and 14% on S1). Under 40 cm⁻¹ the fit can be off by tens of cm⁻¹, and can hide a weak instability. A mode can be low because its atoms are heavy, so these shares needn't show which atom is held most loosely.", "A separate calculation of its harmonic spectrum, by frozen waves, found no imaginary mode at its own wavevectors."]}, "run_times": {"this_property": ["Drawing of randomly displaced supercells: 1 s on 4 vCPUs (Intel Xeon).", "r²SCAN+rVV10 single point, 136 runs: from 6 s (30 atoms, 12 k-points) to 26 s (50 atoms, 18 k-points) on 16 vCPUs (AMD EPYC), summing to 24 min.", "r²SCAN+rVV10 single point, 10 runs (30 atoms): from 13 s (2×2×2 k-mesh) to 18 s (9 k-points) on 4 vCPUs (AMD EPYC), summing to 2.7 min.", "r²SCAN DFPT permittivity and Born charges with their ground state (10 atoms, 80 k-points, further k-points of its own for the field's response): 7 s on 16 vCPUs (AMD EPYC).", "phono3py and FourPhonon, phonon Boltzmann transport with three-phonon scattering and randomly sampled four-phonon processes, after a fit of force constants to given forces (10 atoms, 990 three-phonon q-points): 4.4 min on 16 vCPUs (Intel Xeon).", "Together these used 7.8 vCPU-hours."]}}